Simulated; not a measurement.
{"formula": "CsSrZnCl5", "space_group": "C2/c", "property": "effective masses", "method": {"name": "r²SCAN+rVV10 without spin–orbit coupling or phonons, as the bare bands' conductivity masses, averaged over each edge's carriers at 300 K", "program": "The DFT code and BoltzTraP2 26.3.1", "known_error": "We have no test on bands as narrow as its holes', whose masses depend strongly on the functional, and whose real carriers often hop as small polarons, while in our tests the electrons' masses of 12 semiconductors were 8% off HSE06's."}, "notes": ["A carrier's mass is the harmonic mean over directions.", "The distance to the next band is the least at one k-point, among the states within 0.1 eV of the edge.", "The remaining notes are on the crystal's structure and ground state.", "The gap of a halide in r²SCAN+rVV10 is typically 25 to 35% too narrow, by our tests."], "values": {"electron_mass_mₑ": 0.48, "electron_masses_by_direction_mₑ": {"at 11° from the normal to the bc plane": 0.45, "along b": 0.46, "at 11° from c": 0.55}, "electron_density_of_states_mass_mₑ": 0.47, "effective_density_of_conduction_states_at_300_K_per_cm3": 8.2e+18, "conduction_bottom_at": "Γ", "distance_to_the_next_conduction_band_eV": 0.98, "hole_mass_mₑ": 5.7, "hole_masses_by_direction_mₑ": {"at 14° from the normal to the bc plane": 3.9, "at 14° from c": 7.2, "along b": 7.8}, "hole_density_of_states_mass_mₑ": 5.3, "effective_density_of_valence_states_at_300_K_per_cm3": 3.1e+20, "valence_top_at": "Γ", "distance_to_the_next_valence_band_eV": 0.0}, "structure": {"cell": {"a": 9.249, "b": 12.587, "c": 9.915, "beta": 113.96}, "sites": [["Cs", "4e", 0, 0.3541, 0.25], ["Sr", "4a", 0, 0, 0], ["Zn", "4e", 0, 0.6888, 0.25], ["Cl", "4e", 0, 0.0942, 0.25], ["Cl", "8f", 0.1105, 0.2109, 0.6267], ["Cl", "8f", 0.1783, 0.4156, 0.9301]], "relaxed_in": "r²SCAN+rVV10", "starting_structure": "a calculated one from the Alexandria database"}, "ground_state": {"method": "r²SCAN+rVV10", "program": "dft", "energy_above_hull_meV_per_atom": 69, "magnetic_order": "none"}, "run_times": {"this_property": ["r²SCAN+rVV10 single point with band energies, 6 runs (16 atoms, 3×3×3 k-mesh): from 15 s (bands at 35 k-points) to 45 s (bands at 320 k-points) on 16 vCPUs (Intel Xeon), summing to 2.8 min.", "BoltzTraP2, band interpolation and Boltzmann transport (16 atoms, 13 bands, 388 irreducible k-points): 15 s on 4 vCPUs (AMD EPYC).", "Together these used 45 vCPU-minutes."]}}